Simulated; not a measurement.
{"formula": "Ni4Ge3Si", "space_group": "P2_1/m", "property": "phonon-limited electrical resistivity", "method": {"name": "Harmonic phonons and their coupling to the electrons by linear response in PBEsol, without spin–orbit coupling, and then the Boltzmann equation, whose result our own script scales to the converged plasma energy", "program": "dft", "known_error": "In our tests on 16 compounds, which were without spin–orbit coupling, it gave 0.45 to 1.6 times the measured resistivities, and typically 0.75 times."}, "notes": ["The resistivity is the ordered model's. Scattering by disorder is left out, and can far outweigh the phonons', so the disordered alloy's may be many times higher.", "The mesh of phonons stands for a supercell 11 Å wide. The electrons' smearing of 0.4 eV, with which the phonons were calculated, can hide a weak charge-density wave. For the sums over the Fermi surface, the phonons and their coupling were interpolated onto a much denser mesh.", "The resistivity that is given without an axis is the inverse of the conductivity's mean over directions, the mean free path is a mean too, and the plasma energy a root mean square.", "In our tests on 19 superconductors, which were without spin–orbit coupling, λ in PBEsol missed the value inferred from experiment by a factor of 1.4 on average.", "It's in PBEsol since the DFT code's linear response in r²SCAN could have outlasted the time that we give a run."], "caution": "Some of these results are doubtful; see the notes after them.", "structure": {"cell": {"a": 5.28, "b": 3.406, "c": 11.514, "beta": 90.03}, "sites": [["Ni", "2e", 0.001, 0.25, 0.0984], ["Ni", "2e", 0.482, 0.25, 0.1567], ["Ni", "2e", 0.502, 0.25, 0.6577], ["Ni", "2e", 0.9933, 0.25, 0.5986], ["Ge", "2e", 0.3103, 0.25, 0.4579], ["Ge", "2e", 0.3122, 0.25, 0.9554], ["Ge", "2e", 0.8114, 0.25, 0.2903], ["Si", "2e", 0.8144, 0.25, 0.7921]], "relaxed_in": "r²SCAN", "starting_structure": "an ordered model of a disordered alloy, made by putting other elements into a structure from the Materials Project or the Crystallography Open Database and relaxing it with the learned potential PET-OMat"}, "values": {"resistivity_300K_microohm_cm": 11, "principal_resistivity_300K_microohm_cm": [9.6, 11, 12], "directions_of_principal_resistivity": ["along b", "at 7° to a", "at 7° to c"], "resistivity_rise_300K_percent_per_K": 0.37, "resistivity_77K_microohm_cm": 1.5, "resistivity_of_8nm_wire_along_best_of_three_axes_300K_microohm_cm": 19, "current_weighted_mean_free_path_300K_nm": 13, "drude_lifetime_300K_fs": 18, "electronic_thermal_conductivity_by_wiedemann_franz_300K_W_per_m_K": 69, "plasma_energy_eV": 5.0, "principal_plasma_energy_eV": [4.4, 5.2, 5.3], "directions_of_principal_plasma_energy": ["at 2° to c", "at 2° to a", "along b"], "root_mean_square_fermi_speed_1e6_m_per_s": 0.67, "states_of_both_spins_at_fermi_level_per_eV_per_atom": 0.27, "electron_phonon_coupling_lambda": 0.21, "transport_electron_phonon_coupling": 0.25, "phonon_energy_below_which_half_of_the_transport_coupling_lies_meV": 18, "phonon_energy_below_which_half_of_the_resistivity_at_77K_lies_meV": 15}, "ground_state": {"method": "r²SCAN", "program": "dft", "energy_above_hull_meV_per_atom": 21, "magnetic_order": "none"}, "notes_on_the_results": {"notes": ["The values aren't for the structure given, but for the one to which it relaxes again in PBEsol, where its volume is 1.2% smaller and its cell's proportions change by 2%.", "In μΩ cm, the resistivity is 1207 times the transport coupling, λ_tr, over the square of the plasma energy in eV, times 0.94 for how fully 300 K excites the phonons, and times 0.95 for the rest: the current favours the states that scatter least, and the bands change within kT of the Fermi level. The rise with temperature and the value at 77 K are by Ziman's formula, which at 77 K lay 10 to 80% above the full Boltzmann equation in our tests.", "The wire is a square one along a, the best of three directions at right angles, whose walls scatter every electron diffusely. Wires in other directions may differ: in our two tests on cubic metals, they gave up to 7% more in NiAl, and about twice as much in ReO₃.", "The mean free path isn't scaled to the converged plasma energy, and its convergence with the mesh for the Fermi surface wasn't checked. With an eighth of the points on the mesh for the Fermi surface, the resistivity comes out 3% lower, and changes by up to 4% along single directions, and the wire's differs by 4%. The full mesh's density of states is within 3% of the converged one. The phonons' own mesh wasn't refined. At q = (0, 0, 0.5), q = (0, 0.5, 0.5), q = (0.5, 0, −0.5) and q = (0.5, 0.5, −0.5) in the reciprocal axes of the cell that is given, where a distortion would double the primitive cell, the phonons are merely interpolated, so an instability there could be missed."]}, "run_times": {"this_property": ["PBEsol single point (16 atoms, 48 k-points): 9 s on 4 vCPUs (AMD EPYC).", "PBEsol single point (16 atoms, 420 k-points): 17 s on 16 vCPUs (AMD EPYC).", "PBEsol relaxation (16 atoms, 192 k-points, 7 steps): 13 s on 16 vCPUs (AMD EPYC).", "PBEsol DFPT electron–phonon coupling with its ground state, Boltzmann resistivity and Eliashberg equations (16 atoms, 216 k-points, 8-point q-mesh, 4,096-point fine k- and q-mesh): 4.7 h on 60 vCPUs (Intel Xeon).", "Together these used 281 vCPU-hours."]}}